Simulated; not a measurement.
{"formula": "C8H4ClN2OTl", "space_group": "P2_1/c", "property": "Bader charges", "method": {"name": "r²SCAN+rVV10, with Bader's analysis of the density", "program": "our DFT code", "known_error": "In our tests on over 100 crystals, our DFT code's and VASP's mean charges of an element differed by 0.01 e in the median, and by about 0.3 e at most, in perchlorates, where our DFT code's match a calculation with all the electrons."}, "notes": ["Sites are numbered by element in the order of the structure's list, and are given only where an element's atoms differ by 0.05 e or more.", "A Bader charge is not an oxidation state: in a salt it's usually smaller, and in an alloy it also counts how the atoms share the space.", "Our own script averages the atoms' charges, and gives any maximum of the density on a bond between two like atoms of a non-metal or metalloid to those atoms.", "The values leave out spin–orbit coupling.", "The remaining notes are on the crystal's structure and ground state.", "The gap in r²SCAN+rVV10 is typically 20 to 30% too narrow, by our tests."], "values": {"mean_charges_e": {"Tl": 0.78, "C": 0.21, "O": -0.71, "N": -0.9, "H": 0.07, "Cl": -0.25}, "charges_of_unlike_sites_e": {"C1": 0.71, "C2": 0.05, "C3": 0.05, "C4": 0.95, "C5": -0.01, "C6": 0.03, "C7": -0.04, "C8": -0.03, "N1": -0.49, "N2": -1.31, "H1": 0.07, "H2": 0.11, "H3": 0.06, "H4": 0.05}, "mean_basin_volumes_Å3": {"Tl": 30.5, "C": 9.9, "O": 12.7, "N": 16.6, "H": 6.1, "Cl": 28.8}}, "structure": {"cell": {"a": 3.709, "b": 10.909, "c": 20.762, "beta": 95.99}, "sites": [["Tl", "4e", 0.2455, 0.1208, 0.4272], ["C", "4e", 0.0215, 0.2302, 0.5965], ["C", "4e", 0.12, 0.1446, 0.1175], ["C", "4e", 0.1393, 0.106, 0.182], ["C", "4e", 0.1824, 0.1265, 0.6293], ["C", "4e", 0.2045, 0.059, 0.0713], ["C", "4e", 0.243, 0.5121, 0.7003], ["C", "4e", 0.3032, 0.5599, 0.5886], ["C", "4e", 0.3262, 0.595, 0.6533], ["O", "4e", 0.2483, 0.5994, 0.9776], ["N", "4e", 0.1902, 0.7131, 0.9574], ["N", "4e", 0.3123, 0.0355, 0.6494], ["H", "4e", 0.1966, 0.0887, 0.0214], ["H", "4e", 0.2586, 0.5379, 0.7508], ["H", "4e", 0.3647, 0.6243, 0.5515], ["H", "4e", 0.4128, 0.6868, 0.6679], ["Cl", "4e", 0.0223, 0.2064, 0.2414]], "relaxed_in": "r²SCAN+rVV10", "starting_structure": "a measured one from the Crystallography Open Database"}, "ground_state": {"method": "r²SCAN+rVV10", "program": "our DFT code", "energy_above_hull_meV_per_atom": 450, "magnetic_order": "none"}, "notes_on_the_results": {"notes": ["The remaining notes are on the crystal's structure and ground state.", "Its volume ends 5% smaller than in the measured structure from which it began. The calculation leaves out thermal and zero-point expansion."]}, "run_times": {"this_property": ["Our DFT code, r²SCAN+rVV10 single point with Bader charges (68 atoms, 54 k-points): 35 s on 16 vCPUs (AMD EPYC)."]}}